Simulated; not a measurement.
{"formula": "K", "space_group": "Im-3m", "property": "the elastic constants, and the bulk, shear and Young's moduli", "method": {"name": "small strains, starting from the crystal as relaxed in r²SCAN", "program": "VASP 6.6.1", "run_in": "r²SCAN", "as_run": ["VASP strained the relaxed crystal, in r²SCAN."], "in_general": "The cell is strained slightly along each independent direction, its atoms are relaxed, and the elastic constants are read from the stresses, in the ground state's own method and magnetic order. The moduli are Hill's means for a dense polycrystal at 0 K. They say how a perfect crystal gives at first, and nothing of when it yields or breaks. Our DFT code, VASP or ABINIT gives the forces and stresses, and our own scripts fit the constants to them. Outside our DFT code they also relax the atoms, and they correct VASP's stress for its cutoff."}, "notes": ["VASP strained the relaxed crystal, in r²SCAN."], "caution": "Some of these results are doubtful; see the notes after them.", "structure": {"cell": {"a": 5.346}, "sites": [["K", "2a", 0, 0, 0]], "relaxed_in": "r²SCAN", "starting_structure": "a measured one from the Crystallography Open Database"}, "values": {"bulk_modulus_in_GPa": 3.5, "shear_modulus_in_GPa": 1.3, "Young's_modulus_in_GPa": 3.4}, "notes_on_the_results": {"notes": ["Elastic constants in GPa (atoms relaxed under strains of about 2%): C₁₁ = 4.0, C₁₂ = 3.2, C₄₄ = 2.6.", "A polycrystal, by Hill's mean: bulk modulus 3.5 GPa, shear modulus 1.3 GPa, Young's modulus 3.4 GPa, Poisson's ratio 0.34. The crystal is so anisotropic that the mean is only a rough guide, since Reuss's and Voigt's bounds put the shear modulus between 0.8 and 1.7 GPa."]}, "run_times": {"this_calculation": ["The learned potential PET-OMat, finite-difference Hessian to precondition DFT's relaxation, 2 runs (1 atom): 1 s each on 4 vCPUs (AMD EPYC).", "VASP, r²SCAN relaxation in a fixed cell for the elastic constants, 2 runs (1 atom, 18×18×18 k-mesh, 1 step): 2.0 to 2.1 min each on 16 vCPUs (AMD EPYC).", "Together these used 66 vCPU-minutes."]}}